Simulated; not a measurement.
{"formula": "AgMg2GaTe4", "space_group": "I-42m", "property": "Pockels effect", "method": {"name": "r²SCAN perturbation theory for χ⁽²⁾, the Raman tensors and the Born charges, and r²SCAN+rVV10 finite displacements for the vibrations at Γ, in a clamped cell at 0 K and at low optical frequency", "program": "The DFT code, with our own scripts for combining those by Veithen, Gonze and Ghosez's formula", "known_error": "In our tests on ten bulk crystals with gaps over 1.5 eV in r²SCAN, a main entry was typically 16% from the measured one and 0.6 to 1.3 times it, but three or four times off against films of AlN and GaN, and other entries were rougher."}, "notes": ["r is in Voigt's notation, with x, y and z along a, b and c. Symmetry gives the entries that aren't listed, and all change sign in the inverted crystal.", "Each largest value is over all polarisations of the light and directions of the field. The field's sense, which isn't given, is the one that makes r positive, and its parts' signs follow that.", "A field E changes the refractive index n by −n³rE/2.", "The values leave out spin–orbit coupling.", "The remaining notes are on the crystal's structure and ground state.", "r²SCAN+rVV10 puts Cu's and Ag's filled d levels too high, so such a compound's gap is typically 0.6 to 1.1 eV too narrow, and can close.", "With spin–orbit coupling a gap in r²SCAN+rVV10 is usually too narrow, so it needn't be nearer the real one than the gap without."], "values": {"largest_r_pm_per_V": 4.1, "largest_n3r_pm_per_V": 72.1, "largest_n3r_over_the_permittivity_along_the_field_pm_per_V": 8.1, "of_the_largest_r": {"light_polarised": "at θ = 58° from z and φ = 45° from x", "field": "at θ = 49° from z and φ = 45° from x", "electrons_part_pm_per_V": 3.86, "ions_part_pm_per_V": 0.24, "clamped_permittivity_along_the_field": 8.9, "vibrations_that_give_most": [{"frequency_cm-1": 122, "part_pm_per_V": 0.45, "kinetic_energy": "61% on Te and 33% on Ag"}, {"frequency_cm-1": 200, "part_pm_per_V": -0.19, "kinetic_energy": "66% on Ga and 33% on Te"}, {"frequency_cm-1": 119, "part_pm_per_V": 0.14, "kinetic_energy": "49% on Ag and 48% on Te"}]}, "r_pm_per_V": {"r63": 3.75, "r41": 3.43}, "electrons_parts_pm_per_V": {"r63": 3.27, "r41": 3.41}, "ions_parts_pm_per_V": {"r63": 0.48, "r41": 0.02}, "refractive_indices_for_light_polarised": {"across c": 2.616, "along c": 2.563}}, "structure": {"cell": {"a": 6.403, "c": 12.398}, "sites": [["Ag", "2a", 0, 0, 0], ["Mg", "4d", 0, 0.5, 0.25], ["Ga", "2b", 0, 0, 0.5], ["Te", "8i", 0.2383, 0.2383, 0.3792]], "relaxed_in": "r²SCAN+rVV10", "starting_structure": "a calculated one from the Alexandria database"}, "ground_state": {"method": "r²SCAN+rVV10", "program": "dft", "energy_above_hull_meV_per_atom": 15, "magnetic_order": "none"}, "notes_on_the_results": {"notes": ["The electrons' response keeps r²SCAN's own gap, which is about 1.8 eV on its k-mesh, though a mesh can miss the band edges. The cell is clamped, as above its acoustic resonances, so the part that a piezoelectric strain adds is left out.", "The product n³r is largest for about the same light and field as r.", "The ratio of n³r to the clamped permittivity along the field is largest for about the same light and field as r."]}, "run_times": {"this_property": ["r²SCAN DFPT Raman tensors and χ⁽²⁾ with their ground state (8 atoms, 4×4×4 k-mesh, 9×9×9 k-mesh for the density and further k-points of its own for the field's response): 5.2 min on 16 vCPUs (AMD EPYC).", "r²SCAN+rVV10 finite-difference Γ-point phonons with their ground state (8 atoms, 75 k-points): 54 s on 16 vCPUs (AMD EPYC).", "r²SCAN DFPT permittivity and Born charges with their ground state (8 atoms, 75 k-points, 7×7×7 k-mesh for the density and further k-points of its own for the field's response): 56 s on 16 vCPUs (AMD EPYC).", "Together these used 1.9 vCPU-hours."]}}